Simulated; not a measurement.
{"formula": "La3Mo14O30", "space_group": "P1", "property": "electric field gradients and quadrupole couplings", "method": {"name": "r²SCAN+U (U = 2.7 eV on Mo)", "program": "our DFT code", "known_error": "In our tests on 74 crystals, none a known magnet or with a U, 83 quadrupole couplings lay typically 10% from the measured ones, but small ones can be far off, and in four salts with nearly degenerate d orbitals Fe's Mössbauer splittings were mostly 1.6 to 3 times too large."}, "notes": ["The gradients are for atoms at rest. Vzz is the tensor's principal value of largest size. A coupling is the size of eQVzz/h, for the isotope's tabulated quadrupole moment Q (Stone, IAEA, INDC(NDS)-0833, 2021). A site's number counts its element's sites in the structure's order.", "The gradients are those of the magnetic state, whose order, uneven filling of the orbitals or slight distortion can give a site a gradient or an asymmetry that the structure's symmetry forbids. Where it makes a site's atoms differ, the largest is given. An NQR line leaves out the hyperfine field of that order, which would split it.", "The remaining notes are on the crystal's structure and ground state.", "In r²SCAN+U, our DFT code puts Mo₂O₃, of which our lists have no measured sample, 0.2 eV per Mo below a mixture of Mo and MoO₂, with the metal at its fitted energy. VASP, whose U acts on other orbitals, puts it 0.1 eV above. So the energy of a reaction in which trivalent Mo changes its valence is unsure by a few tenths of an eV per Mo, which can bear on the energy above the hull.", "The gap in r²SCAN+U may be too narrow, but a U on Mo or W can also open a gap in a crystal that is really a metal.", "r²SCAN+U can choose the wrong magnetic order, or give one to a crystal that really has none.", "With a U, an order of the d orbitals can distort a crystal far more than it really does."], "caution": "Some of these results are doubtful; see the notes after them.", "structure": {"cell": {"a": 7.086, "b": 7.844, "c": 10.94, "alpha": 94.56, "beta": 101.51, "gamma": 99.59}, "sites": [["La", "1a", 0, 0, 0], ["La", "1a", 0.0049, 0.593, 0.6667], ["La", "1a", 0.0451, 0.3553, 0.2893], ["Mo", "1a", 0.185, 0.8562, 0.2792], ["Mo", "1a", 0.186, 0.4061, 0.9285], ["Mo", "1a", 0.2015, 0.9685, 0.5725], ["Mo", "1a", 0.5086, 0.6636, 0.5099], ["Mo", "1a", 0.5132, 0.1084, 0.8765], ["Mo", "1a", 0.5134, 0.3868, 0.7006], ["Mo", "1a", 0.5127, 0.8154, 0.0623], ["Mo", "1a", 0.5217, 0.7412, 0.7943], ["Mo", "1a", 0.5233, 0.189, 0.1537], ["Mo", "1a", 0.5277, 0.5475, 0.2472], ["Mo", "1a", 0.5297, 0.2652, 0.44], ["Mo", "1a", 0.8409, 0.9634, 0.3688], ["Mo", "1a", 0.8493, 0.5197, 0.016], ["Mo", "1a", 0.8528, 0.0664, 0.6574], ["O", "1a", 0.0062, 0.1389, 0.515], ["O", "1a", 0.015, 0.5786, 0.8861], ["O", "1a", 0.0174, 0.0452, 0.2382], ["O", "1a", 0.0174, 0.6961, 0.1434], ["O", "1a", 0.0214, 0.891, 0.6994], ["O", "1a", 0.0242, 0.7956, 0.4188], ["O", "1a", 0.0272, 0.3269, 0.0593], ["O", "1a", 0.0278, 0.2358, 0.8071], ["O", "1a", 0.3203, 0.5064, 0.7916], ["O", "1a", 0.3213, 0.6562, 0.3316], ["O", "1a", 0.3234, 0.9498, 0.1404], ["O", "1a", 0.3336, 0.2024, 0.9783], ["O", "1a", 0.3368, 0.7597, 0.6294], ["O", "1a", 0.3507, 0.0405, 0.4299], ["O", "1a", 0.3519, 0.4097, 0.5155], ["O", "1a", 0.3563, 0.8586, 0.8862], ["O", "1a", 0.365, 0.3046, 0.2682], ["O", "1a", 0.3667, 0.5574, 0.0594], ["O", "1a", 0.3731, 0.14, 0.7135], ["O", "1a", 0.6618, 0.3595, 0.8834], ["O", "1a", 0.6618, 0.8003, 0.2412], ["O", "1a", 0.6773, 0.0576, 0.043], ["O", "1a", 0.681, 0.5117, 0.4283], ["O", "1a", 0.6823, 0.631, 0.6861], ["O", "1a", 0.695, 0.9051, 0.5137], ["O", "1a", 0.7061, 0.1717, 0.3287], ["O", "1a", 0.707, 0.9833, 0.8011], ["O", "1a", 0.7093, 0.7239, 0.9571], ["O", "1a", 0.7157, 0.2739, 0.6146], ["O", "1a", 0.7244, 0.428, 0.1596]], "relaxed_in": "r²SCAN+U (U = 2.7 eV on Mo)", "starting_structure": "a calculated one from the Open Quantum Materials Database"}, "values": {"sites": {"La1": {"Vzz_1e21_V_per_m2": -12.7, "asymmetry": 0.34, "Vzz_axis": "at 39° to its shortest bond (to O)", "isotope": "139La", "quadrupole_coupling_size_MHz": 63.1, "highest_NQR_line_MHz": 13.4}, "La2": {"Vzz_1e21_V_per_m2": -11.8, "asymmetry": 0.81, "Vzz_axis": "along a (towards a neighbouring O)", "isotope": "139La", "quadrupole_coupling_size_MHz": 58.8, "highest_NQR_line_MHz": 11.7}, "La3": {"Vzz_1e21_V_per_m2": -11.8, "asymmetry": 0.54, "Vzz_axis": "at 23° to its shortest bond (to O)", "isotope": "139La", "quadrupole_coupling_size_MHz": 58.9, "highest_NQR_line_MHz": 12.2}, "Mo1": {"Vzz_1e21_V_per_m2": -8.82, "asymmetry": 0.56, "isotope": "95Mo", "quadrupole_coupling_size_MHz": 4.69, "highest_NQR_line_MHz": 1.34}, "Mo2": {"Vzz_1e21_V_per_m2": -6.28, "asymmetry": 0.38, "isotope": "95Mo", "quadrupole_coupling_size_MHz": 3.34, "highest_NQR_line_MHz": 0.975}, "Mo3": {"Vzz_1e21_V_per_m2": 4.99, "asymmetry": 0.88, "isotope": "95Mo", "quadrupole_coupling_size_MHz": 2.65, "highest_NQR_line_MHz": 0.716}, "Mo4": {"Vzz_1e21_V_per_m2": 1.85, "asymmetry": 0.96, "isotope": "95Mo", "quadrupole_coupling_size_MHz": 0.986, "highest_NQR_line_MHz": 0.262}, "Mo5": {"Vzz_1e21_V_per_m2": 9.59, "asymmetry": 0.95, "isotope": "95Mo", "quadrupole_coupling_size_MHz": 5.1, "highest_NQR_line_MHz": 1.36}, "Mo6": {"Vzz_1e21_V_per_m2": -3.39, "asymmetry": 0.03, "isotope": "95Mo", "quadrupole_coupling_size_MHz": 1.8, "highest_NQR_line_MHz": 0.54}, "Mo7": {"Vzz_1e21_V_per_m2": -3.92, "asymmetry": 0.38, "isotope": "95Mo", "quadrupole_coupling_size_MHz": 2.08, "highest_NQR_line_MHz": 0.608}, "Mo8": {"Vzz_1e21_V_per_m2": -8.7, "asymmetry": 0.47, "isotope": "95Mo", "quadrupole_coupling_size_MHz": 4.63, "highest_NQR_line_MHz": 1.33}, "Mo9": {"Vzz_1e21_V_per_m2": 3.41, "asymmetry": 0.38, "isotope": "95Mo", "quadrupole_coupling_size_MHz": 1.81, "highest_NQR_line_MHz": 0.53}, "Mo10": {"Vzz_1e21_V_per_m2": 3.93, "asymmetry": 0.98, "isotope": "95Mo", "quadrupole_coupling_size_MHz": 2.09, "highest_NQR_line_MHz": 0.555}, "Mo11": {"Vzz_1e21_V_per_m2": -12.6, "asymmetry": 0.72, "isotope": "95Mo", "quadrupole_coupling_size_MHz": 6.68, "highest_NQR_line_MHz": 1.85}, "Mo12": {"Vzz_1e21_V_per_m2": 11.4, "asymmetry": 0.5, "isotope": "95Mo", "quadrupole_coupling_size_MHz": 6.04, "highest_NQR_line_MHz": 1.73}, "Mo13": {"Vzz_1e21_V_per_m2": 11.5, "asymmetry": 0.24, "isotope": "95Mo", "quadrupole_coupling_size_MHz": 6.13, "highest_NQR_line_MHz": 1.82}, "Mo14": {"Vzz_1e21_V_per_m2": 6.16, "asymmetry": 0.88, "isotope": "95Mo", "quadrupole_coupling_size_MHz": 3.27, "highest_NQR_line_MHz": 0.884}, "O1": {"Vzz_1e21_V_per_m2": -2.69, "asymmetry": 0.31, "isotope": "17O", "quadrupole_coupling_size_MHz": 1.67, "highest_NQR_line_MHz": 0.491}, "O2": {"Vzz_1e21_V_per_m2": -2.13, "asymmetry": 0.93, "isotope": "17O", "quadrupole_coupling_size_MHz": 1.32, "highest_NQR_line_MHz": 0.353}, "O3": {"Vzz_1e21_V_per_m2": -3.36, "asymmetry": 0.24, "isotope": "17O", "quadrupole_coupling_size_MHz": 2.08, "highest_NQR_line_MHz": 0.617}, "O4": {"Vzz_1e21_V_per_m2": -2.44, "asymmetry": 0.54, "isotope": "17O", "quadrupole_coupling_size_MHz": 1.51, "highest_NQR_line_MHz": 0.431}, "O5": {"Vzz_1e21_V_per_m2": -2.91, "asymmetry": 0.52, "isotope": "17O", "quadrupole_coupling_size_MHz": 1.8, "highest_NQR_line_MHz": 0.515}, "O6": {"Vzz_1e21_V_per_m2": 1.36, "asymmetry": 0.66, "isotope": "17O", "quadrupole_coupling_size_MHz": 0.84, "highest_NQR_line_MHz": 0.235}, "O7": {"Vzz_1e21_V_per_m2": -4.02, "asymmetry": 0.09, "isotope": "17O", "quadrupole_coupling_size_MHz": 2.49, "highest_NQR_line_MHz": 0.746}, "O8": {"Vzz_1e21_V_per_m2": -2.12, "asymmetry": 0.75, "isotope": "17O", "quadrupole_coupling_size_MHz": 1.31, "highest_NQR_line_MHz": 0.361}, "O9": {"Vzz_1e21_V_per_m2": 4.27, "asymmetry": 0.74, "isotope": "17O", "quadrupole_coupling_size_MHz": 2.64, "highest_NQR_line_MHz": 0.729}, "O10": {"Vzz_1e21_V_per_m2": -3.27, "asymmetry": 0.57, "isotope": "17O", "quadrupole_coupling_size_MHz": 2.03, "highest_NQR_line_MHz": 0.575}, "O11": {"Vzz_1e21_V_per_m2": 3.19, "asymmetry": 0.99, "isotope": "17O", "quadrupole_coupling_size_MHz": 1.98, "highest_NQR_line_MHz": 0.524}, "O12": {"Vzz_1e21_V_per_m2": -4.46, "asymmetry": 0.94, "isotope": "17O", "quadrupole_coupling_size_MHz": 2.76, "highest_NQR_line_MHz": 0.738}, "O13": {"Vzz_1e21_V_per_m2": -4.1, "asymmetry": 0.28, "isotope": "17O", "quadrupole_coupling_size_MHz": 2.54, "highest_NQR_line_MHz": 0.75}, "O14": {"Vzz_1e21_V_per_m2": 2.07, "asymmetry": 0.26, "isotope": "17O", "quadrupole_coupling_size_MHz": 1.28, "highest_NQR_line_MHz": 0.379}, "O15": {"Vzz_1e21_V_per_m2": -1.53, "asymmetry": 0.95, "isotope": "17O", "quadrupole_coupling_size_MHz": 0.947, "highest_NQR_line_MHz": 0.253}, "O16": {"Vzz_1e21_V_per_m2": -1.76, "asymmetry": 0.94, "isotope": "17O", "quadrupole_coupling_size_MHz": 1.09, "highest_NQR_line_MHz": 0.291}, "O17": {"Vzz_1e21_V_per_m2": 1.24, "asymmetry": 0.88, "isotope": "17O", "quadrupole_coupling_size_MHz": 0.77, "highest_NQR_line_MHz": 0.208}, "O18": {"Vzz_1e21_V_per_m2": -2.26, "asymmetry": 0.47, "isotope": "17O", "quadrupole_coupling_size_MHz": 1.4, "highest_NQR_line_MHz": 0.404}, "O19": {"Vzz_1e21_V_per_m2": -0.85, "asymmetry": 0.86, "isotope": "17O", "quadrupole_coupling_size_MHz": 0.527, "highest_NQR_line_MHz": 0.143}, "O20": {"Vzz_1e21_V_per_m2": -3.69, "asymmetry": 0.53, "isotope": "17O", "quadrupole_coupling_size_MHz": 2.29, "highest_NQR_line_MHz": 0.653}, "O21": {"Vzz_1e21_V_per_m2": -3.08, "asymmetry": 0.51, "isotope": "17O", "quadrupole_coupling_size_MHz": 1.9, "highest_NQR_line_MHz": 0.546}, "O22": {"Vzz_1e21_V_per_m2": -2.31, "asymmetry": 0.89, "isotope": "17O", "quadrupole_coupling_size_MHz": 1.43, "highest_NQR_line_MHz": 0.386}, "O23": {"Vzz_1e21_V_per_m2": 2.04, "asymmetry": 0.53, "isotope": "17O", "quadrupole_coupling_size_MHz": 1.26, "highest_NQR_line_MHz": 0.361}, "O24": {"Vzz_1e21_V_per_m2": 1.33, "asymmetry": 0.77, "isotope": "17O", "quadrupole_coupling_size_MHz": 0.825, "highest_NQR_line_MHz": 0.227}, "O25": {"Vzz_1e21_V_per_m2": -1.98, "asymmetry": 0.44, "isotope": "17O", "quadrupole_coupling_size_MHz": 1.23, "highest_NQR_line_MHz": 0.355}, "O26": {"Vzz_1e21_V_per_m2": -2.95, "asymmetry": 0.64, "isotope": "17O", "quadrupole_coupling_size_MHz": 1.83, "highest_NQR_line_MHz": 0.513}, "O27": {"Vzz_1e21_V_per_m2": -3.25, "asymmetry": 0.79, "isotope": "17O", "quadrupole_coupling_size_MHz": 2.01, "highest_NQR_line_MHz": 0.552}, "O28": {"Vzz_1e21_V_per_m2": -4.41, "asymmetry": 0.6, "isotope": "17O", "quadrupole_coupling_size_MHz": 2.73, "highest_NQR_line_MHz": 0.773}, "O29": {"Vzz_1e21_V_per_m2": -3.07, "asymmetry": 0.56, "isotope": "17O", "quadrupole_coupling_size_MHz": 1.9, "highest_NQR_line_MHz": 0.54}, "O30": {"Vzz_1e21_V_per_m2": 3.42, "asymmetry": 0.92, "isotope": "17O", "quadrupole_coupling_size_MHz": 2.11, "highest_NQR_line_MHz": 0.567}}}, "ground_state": {"method": "r²SCAN+U", "program": "our DFT code", "energy_above_hull_meV_per_atom": 76, "magnetic_order": "antiferromagnetic"}, "notes_on_the_results": {"notes": ["Where the asymmetry is near 1, Vzz's sign and axis say little.", "The remaining notes are on the crystal's structure and ground state.", "The crystal's relaxation began in space group P-1 with 47 atoms in the primitive cell, and didn't keep that symmetry.", "The electrons with a U may settle in several states, and this is the lowest that a search found in this cell.", "A U works against bonds between atoms of Mo or W, and favours moments in their place. In this crystal, atoms of Mo or W have moments, and their polyhedra share edges or faces. Not all such neighbours really bond. But if these do, their moments, their couplings and the gap may be false, and a form with shorter bonds may be more stable. An oxide may also seem much more stable than it is: of 36 with such moments, the U lowered the energy above the hull in 28, and by over 100 meV per atom in 11."]}, "run_times": {"this_property": ["Our DFT code, r²SCAN+U single point with electric field gradients (94 atoms, 16 k-points, spin-polarised): 5.1 min on 16 vCPUs (Intel Xeon)."]}}